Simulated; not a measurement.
{"material": "amorphous Pb₄₅Nb₂₇Hf₂₀Bi₈ oxide", "nominal_atomic_percent": {"Bi": 3.02, "Hf": 7.56, "Nb": 10.21, "O": 62.19, "Pb": 17.01}, "how_its_cells_were_made": "The learned potential PET-MAD-S 1.6 cooled 6 melts of about 100 atoms (starting temperature 3800 to 4500 K) at 84 to 99 K/ps, with its pressure corrected to DFT's, to 45% of their starting temperature, and then to 300 K in a few ps. VASP, in r²SCAN+rVV10 without spin, then relaxed each glass's atoms and volume at 0 K. Springs kept the hot anions from pairing. So fast a quench leaves more disorder than a real glass has, and the composition may really crystallise or unmix.", "cell": "Number 2 of 6. One cell's values scatter about the glass's.", "atoms_in_the_cell": {"Bi": 3, "Hf": 8, "Nb": 9, "O": 60, "Pb": 17}, "structure": {"method": "A learned potential's quench, last relaxed in r²SCAN+rVV10 by our DFT code.", "cubic_cell_side_angstrom": 11.636, "positions_angstrom": {"Bi": [[6.59, 4.75, 3.35], [0.37, 0.8, 10.83], [5.05, 0.13, 10.69]], "Hf": [[6.38, 7.05, 6.44], [1.47, 6.63, 10.43], [3.61, 8.85, 11.47], [4.86, 5.23, 0.15], [0.28, 6.93, 4.19], [1.49, 9.7, 9.03], [2.52, 3.68, 9.38], [6.02, 4.35, 8.49]], "Nb": [[4.7, 2.12, 2.23], [10.21, 8.62, 10.08], [6.18, 10.23, 6.9], [10.51, 6.23, 1.49], [1.86, 10.02, 5.67], [8.37, 3.49, 6.75], [9.94, 0.03, 2.9], [9.43, 6.38, 7.08], [1.25, 1.11, 3.9]], "O": [[9.08, 5.21, 1.35], [7.54, 5.71, 7.59], [8.95, 4.78, 5.46], [4.59, 0.56, 1.25], [4.74, 3.84, 3.68], [11.4, 5.26, 2.94], [1.86, 0.42, 5.97], [1.28, 0.22, 8.98], [6.46, 3.39, 6.49], [1.69, 8.09, 0.1], [5.01, 5.86, 7.6], [8.9, 10.23, 3.53], [1.88, 6.03, 5.04], [0.44, 9.95, 7.17], [5.75, 5.82, 1.8], [7.85, 3.21, 8.7], [6.02, 11.19, 8.67], [6.21, 4.93, 10.39], [4.4, 3.27, 8.93], [0.07, 5.68, 0.02], [0.04, 1.24, 2.44], [9.43, 7.5, 8.6], [10.04, 7.85, 0.1], [11.28, 10.17, 10.11], [10.58, 1.89, 9.75], [1.68, 2.75, 7.84], [9.82, 11.29, 1.06], [9.17, 2.06, 6.1], [1.71, 5.41, 8.65], [0.53, 8.9, 4.79], [3.46, 9.29, 1.76], [4.7, 7.16, 11.28], [6.28, 8.92, 5.44], [8.37, 7.45, 5.86], [5.49, 9.76, 11.13], [5.89, 6.24, 4.74], [4.96, 11.35, 6.07], [2.66, 2.0, 3.01], [11.16, 11.5, 4.47], [2.24, 10.97, 3.84], [1.45, 7.43, 2.69], [7.95, 10.76, 6.85], [2.86, 5.16, 10.97], [2.85, 9.94, 7.46], [8.79, 1.47, 2.95], [10.19, 7.52, 2.96], [10.98, 6.71, 6.11], [9.98, 4.57, 7.77], [5.82, 8.48, 7.89], [1.68, 2.6, 10.84], [0.24, 7.87, 9.3], [2.81, 8.0, 9.47], [8.57, 9.68, 10.05], [7.18, 0.42, 11.35], [0.54, 2.55, 4.93], [2.86, 10.46, 10.47], [3.24, 8.87, 5.08], [5.17, 1.26, 3.85], [6.39, 2.82, 1.69], [3.95, 3.56, 1.03]], "Pb": [[6.54, 7.88, 9.96], [1.71, 3.75, 1.21], [9.68, 3.94, 9.96], [3.52, 6.97, 3.61], [8.24, 0.2, 8.95], [7.9, 10.1, 0.6], [10.14, 9.82, 5.84], [0.02, 1.18, 7.29], [10.21, 3.39, 3.9], [4.59, 10.52, 3.59], [4.5, 2.62, 5.48], [0.78, 4.51, 6.56], [1.2, 9.46, 1.94], [3.41, 0.57, 7.76], [3.13, 7.16, 7.38], [8.24, 2.13, 0.78], [7.95, 8.15, 3.61]]}}, "density": {"method": "The volume that VASP's r²SCAN+rVV10 gave after the learned potential's quench.", "known_error": "It was 4% from the measured density (root mean square) in 45 oxide glasses and dense films.", "g_per_cm3": 7.77}, "thermal_conductivity": {"method": "Calculated by the harmonic theory of Allen and Feldman, in r²SCAN+rVV10 without spin, by our plane-wave PAW DFT code. That relaxed the cell's atoms again at its volume, to 0.003 eV/Å, and found its force constants by perturbation theory, at 500 eV and Γ. They were interpolated to 4×4×4 wavevectors, with the long-ranged forces of the Born charges. A mode's diffusivity sums its couplings to the others by the heat flux, and we gave that sum's delta function a Gaussian's standard deviation of 0.86 meV, which is four spacings of the lower half of the modes. The modes have Bose–Einstein statistics, and the structure is frozen at every temperature. Anharmonicity, the long free paths of sound waves, any electrons' heat and a film's interfaces are left out.", "known_error": "It usually reads low, and it failed its check on films. For about 55 bulk oxide glasses at room temperature, it gave a median 0.8 of the measured value, and 0.65 to 1.1 for eight in ten. About a quarter of those were measured as diffusivities, which we multiplied by our own heat capacities. For 19 oxide and nitride films the median was 0.8 too, but that range was 0.5 to 1.6, and it predicted the changes between one laboratory's films no better than assuming none. In–Zn and In–Ga–Zn oxides read 0.45 to 0.75, and no oxide of Hf or Zr could be checked. Other temperatures are nearly unchecked, and the cold values can be much lower still, as Si₃N₄'s was at 100 K.", "at_300_k_w_per_m_k": 0.48, "along_x_y_and_z_at_300_k_w_per_m_k": [0.446, 0.482, 0.514], "by_temperature_w_per_m_k": {"100 K": 0.259, "150 K": 0.34, "200 K": 0.402, "250 K": 0.448, "300 K": 0.48, "400 K": 0.521, "500 K": 0.544, "600 K": 0.558}}, "dielectric_response": {"method": "Perturbation theory in r²SCAN+rVV10 by our DFT code, on a shifted 2×2×2 mesh, with the ions' part from the harmonic modes at Γ. One soft mode can dominate that part in a cell.", "known_error": "These weren't themselves checked against measurements. In 356 oxide cells both constants were a median 2% above those of a method in VASP, whose static constant erred by about 25% against measured oxides. That one was 1.6 to 1.8 times too high for five of nine films with much La or Zr, and only 0.4 to 0.6 of the four highest measured constants, those of Nb₂O₅, SrTa₂O₆, LaLuO₃ and a bismuth borate.", "electronic_dielectric_constant": 4.89, "static_dielectric_constant": 25.6, "mean_born_charges_e": {"Bi": 4.09, "Hf": 5.02, "Nb": 5.54, "O": -2.6, "Pb": 3.16}}, "run_times": ["r²SCAN+rVV10 relaxation, perturbation theory with a field and Allen–Feldman sums in our DFT code (97 atoms): 805 s on 16 vCPUs (AMD EPYC)."]}